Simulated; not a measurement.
{"formula": "Cu2CrSiS4", "space_group": "I-42m", "property": "altermagnetism and spin splitting", "method": {"name": "r²SCAN", "program": "dft", "known_error": "Its classing of a given order agreed with a second analysis for all 137 antiferromagnets in our tests, so it is as sure as the calculated order and structure."}, "notes": ["The remaining notes are on the crystal's structure and ground state.", "r²SCAN can choose the wrong magnetic order, or give one to a crystal that really has none."], "caution": "The crystal's structure or ground state is in some doubt; see the notes after the results.", "values": {"is_altermagnet": false, "largest_spin_moment_within_a_sphere_μB": 3.37}, "structure": {"cell": {"a": 5.429, "c": 9.885}, "sites": [["Cu", "4d", 0, 0.5, 0.25], ["Cr", "2a", 0, 0, 0], ["Si", "2b", 0, 0, 0.5], ["S", "8i", 0.2285, 0.2285, 0.377]], "relaxed_in": "r²SCAN", "starting_structure": "a calculated one from the Alexandria database"}, "ground_state": {"method": "r²SCAN", "program": "dft", "energy_above_hull_meV_per_atom": 63, "magnetic_order": "antiferromagnetic"}, "notes_on_the_results": {"notes": ["In the calculated order, spins are opposed in all of the Cr–Cr pairs at 5.43 Å and in half at 6.26 Å. The real crystal's pattern can be another.", "It isn't an altermagnet, since a translation takes one spin's atoms to the other's, which makes the two spins' bands the same at every k-point. None of the orders that were searched is one.", "The remaining notes are on the crystal's structure and ground state.", "Calculated moments can open a gap as narrow as this crystal's in one that is really a metal, as r²SCAN's do in TaSe₂, though a real gap may also be wider."]}}